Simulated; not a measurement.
{"formula": "Mg2HgCdS4", "space_group": "I-42m", "property": "dielectric response", "method": {"name": "r²SCAN perturbation theory, at 0 K", "program": "dft", "known_error": "In our tests against measurements, in r²SCAN, electronic permittivities of main-group and closed-shell compounds were typically 4% too high (65 crystals), and static ones under 20 were 4% off (85, mostly measured at room temperature)."}, "notes": ["The indices and the reflectance, at normal incidence, hold well below the gap and above the vibrations, and the polarisability is by Clausius and Mossotti's relation. A single permittivity is a mean over directions, and the single index and the reflectance follow from the mean electronic permittivity. The principal indices are listed lowest first, and the birefringence is their spread.", "Tensors have x along a and y in the plane of a and b, and a Born tensor is that of the atom at its site's listed position, with a row for each direction of the field.", "The listed frequencies are harmonic, at Γ and transverse, with each degenerate set given once. Stability away from Γ wasn't calculated.", "The static permittivity is for a cell that keeps its shape, so it leaves out any part from a piezoelectric strain.", "The values leave out spin–orbit coupling.", "The remaining notes are on the crystal's structure and ground state.", "The gap in r²SCAN is typically 20 to 30% too narrow, by our tests."], "caution": "Some of these results are doubtful; see the notes after them.", "values": {"static_permittivity": 9.34, "electronic_permittivity": 5.02, "ionic_permittivity": 4.32, "refractive_index": 2.24, "principal_refractive_indices": [2.22, 2.249, 2.249], "birefringence": 0.029, "reflectance_below_the_gap": 0.146, "electronic_polarisability_Å3_per_formula_unit": 26.4, "static_permittivity_tensor": [[9.59, 0, 0], [0, 9.59, 0], [0, 0, 8.83]], "electronic_permittivity_tensor": [[5.06, 0, 0], [0, 5.06, 0], [0, 0, 4.93]], "born_charges_e": [{"site": "Mg", "mean": 1.94, "tensor": [[1.85, -0.18, 0], [0.18, 1.85, 0], [0, 0, 2.13]]}, {"site": "Hg", "mean": 2.42, "tensor": [[2.48, 0, 0], [0, 2.48, 0], [0, 0, 2.29]]}, {"site": "Cd", "mean": 2.15, "tensor": [[2.29, 0, 0], [0, 2.29, 0], [0, 0, 1.89]]}, {"site": "S", "mean": -2.12, "tensor": [[-2.12, -0.2, -0.07], [-0.2, -2.12, -0.07], [-0.03, -0.03, -2.11]]}], "infrared_active_frequencies_cm-1": [46, 59, 88, 181, 218, 240, 287, 319, 323, 343], "permittivity_that_each_adds": [0.16, 0.88, 0.12, 0.47, 0.18, 1.19, 0.01, 0.66, 0.0, 0.65], "other_optical_frequencies_cm-1": [143, 268, 273, 284, 332], "highest_polar_longitudinal_frequency_cm-1": 385}, "structure": {"cell": {"a": 5.799, "c": 11.475}, "sites": [["Mg", "4d", 0, 0.5, 0.25], ["Hg", "2a", 0, 0, 0], ["Cd", "2b", 0, 0, 0.5], ["S", "8i", 0.2479, 0.2479, 0.3673]], "relaxed_in": "r²SCAN", "starting_structure": "a calculated one from the Alexandria database"}, "ground_state": {"method": "r²SCAN", "program": "dft", "energy_above_hull_meV_per_atom": 27, "magnetic_order": "none"}, "notes_on_the_results": {"notes": ["The k-mesh may be coarse for the vibrations. It wasn't refined further, since a small error in their forces would change the static permittivity by under 4%.", "Of the 4.32 that the ions add to the mean permittivity, 1.19 comes from the vibration at 240 cm⁻¹ (kinetic energy 77% S and 13% Cd), 0.88 from that at 59 cm⁻¹ (48% Hg, 27% S and 21% Mg) and 0.66 from that at 319 cm⁻¹ (73% Mg and 27% S). The lowest vibration that adds 0.1 or more is at 46 cm⁻¹ (46% Hg and 44% Cd), and adds 0.16. The polar vibrations' mean frequency, weighted by what each adds and taken over inverse squares, is 105 cm⁻¹.", "The lowest optical vibration's kinetic energy is 46% Hg and 44% Cd, and the highest one's 53% Mg and 47% S."]}, "run_times": {"this_property": ["r²SCAN DFPT Γ-point phonons, permittivity and Born charges with their ground state (8 atoms, 75 k-points, 75-point k-mesh for the density and further k-points of its own for the field's response): 22 s on 16 vCPUs (AMD EPYC)."]}}